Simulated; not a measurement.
{"property": "adsorption energy", "adsorbate": "Ge(OMe)4", "adsorbate_name": "tetramethoxygermane", "adsorbate_formula": "C4H12GeO4", "surface": "bare Cu(111)", "series": ["Adsorption of compounds of Ge on bare Cu(111), changing the ligands", "Adsorption of the compounds M(OMe)4 on bare Cu(111), changing the central atom M", "Adsorption of Ge(OMe)4 on the metals, nitrides and oxides that meet in selective deposition, changing the surface"], "definition": "The energy of the slab with one adsorbate, less those of the relaxed clean slab and the free adsorbate, so that a negative one means binding. It has no zero-point, thermal or spin–orbit term.", "method": "Plane-wave PAW DFT, with a dipole correction and Gaussian smearing of 0.2 eV, extrapolated to none. r²SCAN+rVV10 relaxed the slabs at a cutoff of 570 eV with a shifted 2×2 mesh, and their energies are single points with a shifted 4×4 mesh. rev-vdW-DF2 and vdW-DF2 each relaxed the lowest structure and its references again, with no search of its own (so a looser form may be lower in it) and with the slab scaled to its own lattice, at 510 eV (570 for vdW-DF2). The free adsorbate is in a box, at Γ with 0.01 eV of smearing, relaxed from a conformer that the learned potential OrbMol chose. The DFT code's cutoffs are the middle of a smooth edge, and its single points have its search for lower electronic states. The slab's runs have no spin.", "slab": "The slab was cut from the bulk crystal, with 4 atomic layers. The lowest 2 are held at the bulk's places. Its cell has 64 Cu, and one adsorbate on one side, which is 1.14 per nm².", "search": "The learned potential PET-MAD with D3 and another learned potential proposed poses from 240 starts and 48 further moves. DFT took a few steps in 12 trials, and went on to relax 6. The search was for the whole molecule, and didn't look for its reactions, whose products may lie much lower. Starts were put in contact, so a barrier may lie between the gas and a structure here.", "known_errors": "Against 16 measured energies of NH₃ and small organic molecules on Cu, Ag, Au and Pt, r²SCAN+rVV10 failed our check. It missed them by 0.22 eV on average (31% of their mean), always binding too strongly, and changes between like cases by 0.22 eV (42%). The other methods' errors in the energies were 11% in rev-vdW-DF2, 34% in vdW-DF2 and 55% in RPBE (4 cases). None of those adsorbates had Ge. Against the RPA on its own structures, on Cu, Ru, Mo and TiN, r²SCAN+rVV10 bound molecules more strongly by 0.42 eV on average (44%, in 38 cases), and atoms and radicals by 0.45 eV (12%, in 17). rev-vdW-DF2 did so by 21% and 13%. In 70 random cases, two searches that were at least as thorough as this one differed by over 0.05 eV in five (by up to 1.2 eV, or about 50%), and in a sixth only one of them found a minimum with the molecule whole. So a lower structure is missed in a few per cent or more. In 25 cases, 1.3 to 2 times the area moved the energy by 0.02 eV on average (1%), and 0.19 at most. On ten metallic faces two more held layers moved CO's and O's energies by 0.06 eV on average (2%), and by 0.13 at most.", "adsorption_energy_eV": {"r²SCAN+rVV10": -1.4, "rev-vdW-DF2": null, "vdW-DF2": null}, "why_null": {"rev-vdW-DF2": "It didn't keep this form in that functional. It is split into C3H9GeO3 (bonded to the surface's Cu) and CH3O (bonded to the surface's Cu). Within the adsorbate 1 Ge–O bond opened.", "vdW-DF2": "It didn't keep this form in that functional. It is split into C3H9GeO3 (bonded to the surface's Cu) and CH3O (bonded to the surface's Cu). Within the adsorbate 1 Ge–O bond opened."}, "lower_product_from_another_start": {"about": "So in r²SCAN+rVV10 the whole adsorbate is at best metastable. The barrier to this wasn't calculated and may be high, and other products may lie lower.", "binding": "It is split into C3H9GeO3 (bonded to the surface's Cu) and CH3O (bonded to the surface's Cu). Within the adsorbate 1 Ge–O bond opened.", "energy_from_the_same_zero_eV": {"r²SCAN+rVV10": -2.02, "rev-vdW-DF2": -1.63, "vdW-DF2": -1.4}}, "log10_of_the_desorption_rate_per_s": {"about": "Only an estimate, which takes the binding energy for the barrier. Its prefactor of 1e16 per second is assumed, and could be off by two or three powers of ten. Each 0.1 eV of error in the energy is about another, and r²SCAN+rVV10 mostly binds too strongly, so the true rate is probably higher. A reaction may come first.", "150 °C": {"r²SCAN+rVV10": -1}, "300 °C": {"r²SCAN+rVV10": 4}}, "in_r²SCAN+rVV10": {"geometry": {"about": "A bond here is a distance within 0.4 Å of the sum of two covalent radii, or 0.3 Å with H.", "binding": "Its Ge is bonded to 1 Cu of the surface; 3 of its O are each bonded to 1 Cu of the surface.", "bonds_to_the_surface": {"adsorbate Ge (which had bonds to 4 O) to surface Cu": {"ang": [2.35], "bond_index_ICOBI": [0.37]}, "adsorbate O (which had bonds to 1 C and 1 Ge) to surface Cu": {"ang": [1.99, 2.02, 2.04], "bond_index_ICOBI": [0.2, 0.19, 0.15]}}, "height_of_its_lowest_O_over_the_outermost_Cu_ang": 2.07, "its_most_changed_bonds_free_and_adsorbed_ang": {"Ge–O": [[1.752, 2.05], [1.752, 2.028], [1.752, 1.874], [1.752, 1.786]], "C–H": [[1.09, 1.111], [1.093, 1.104], [1.093, 1.1], [1.09, 1.095]], "C–O": [[1.428, 1.408], [1.428, 1.417], [1.428, 1.418], [1.428, 1.425]]}, "largest_move_in_the_slab_but_for_H_ang": {"Cu": 0.13}, "shortest_distance_to_its_periodic_images_ang": 3.45}, "parts_of_the_energy_eV": {"straining_the_slab": 0.17, "straining_the_adsorbate": 3.27, "between_its_periodic_images_without_the_slab": -0.03, "joining_the_two_in_those_shapes": -4.81}, "rVV10's_term_within_the_whole_eV": -0.81, "bader_charges_e": {"net_on_the_adsorbate's_atoms": -0.82, "at_its_closest_bonds_before_and_after": {"adsorbate Ge (which had bonds to 4 O)": [2.48, 1.71], "adsorbate O (which had bonds to 1 C and 1 Ge)": [-1.19, -1.17], "surface Cu": [-0.03, -0.08]}}, "dipole_of_the_free_adsorbate_debye": 0.0, "work_function_clean_and_covered_eV": [4.93, 4.28], "d_band_centre_of_the_clean_site_from_the_fermi_level_eV": {"Cu": -2.61}, "other_relaxed_structures": [{"binding": "2 of its O are each bonded to 1 Cu of the surface.", "closest_bonds": ["adsorbate O (which had bonds to 1 C and 1 Ge) to surface Cu, 2.22 Å", "adsorbate O (which had bonds to 1 C and 1 Ge) to surface Cu, 2.22 Å"], "energy_from_the_same_zero_eV": -1.17}, {"binding": "Its O is near enough to the surface's Cu for a long or partial bond.", "closest_bonds": ["adsorbate O (which had bonds to 1 C and 1 Ge) to surface Cu, 2.40 Å"], "energy_from_the_same_zero_eV": -1.08}], "structure": {"about": "In Å, from the slab's nearest atom, with z along the outward normal.", "cell_ang": [[10.07, 0.0, 0.0], [-5.035, 8.721, 0.0], [0.0, 0.0, 27.0]], "adsorbate": ["Ge -1.73 1.53 2.08", "C -2.48 1.61 4.77", "O -1.46 1.83 3.82", "H -3.45 1.39 4.31", "H -2.21 0.77 5.42", "H -2.60 2.50 5.40", "C -3.71 3.68 2.56", "O -3.59 2.39 2.01", "H -4.69 4.11 2.32", "H -3.60 3.65 3.65", "H -2.94 4.38 2.17", "C -2.40 -1.20 2.74", "O -2.73 -0.05 1.96", "H -3.25 -1.89 2.68", "H -2.23 -0.92 3.78", "H -1.50 -1.70 2.36", "C 1.07 0.65 2.72", "O -0.09 0.34 1.96", "H 1.85 -0.10 2.51", "H 1.48 1.64 2.46", "H 0.83 0.64 3.78"], "nearest_atoms_of_the_slab": ["Cu 0.00 0.00 0.00", "Cu -3.87 2.24 0.01", "Cu -2.61 -0.05 -0.07", "Cu -2.56 4.43 -0.14", "Cu -1.28 2.26 -0.10", "Cu -5.11 4.41 -0.15", "Cu -1.31 -2.19 -0.15", "Cu 1.22 2.23 -0.14", "Cu 2.49 0.02 -0.14", "Cu -3.86 -2.20 -0.15", "Cu -5.12 0.01 -0.13", "Cu -3.81 6.56 -0.14", "Cu 3.70 2.21 -0.14", "Cu -1.31 6.57 -0.12", "Cu -0.05 4.39 -0.11", "Cu -2.58 -4.34 -0.13"]}}, "orbital_levels_from_the_vacuum_eV": {"about": "An empty level within 1.2 eV of the vacuum is left out.", "r²SCAN+rVV10": {"free_adsorbate": {"highest_filled": -6.86}}}, "runs_below": "They are those on the slab with its adsorbate, and any that ran out of memory. The references' had like inputs, and are left out with their warnings. The first steps were stopped after six on purpose, which the DFT code can call a failure.", "run_times": ["relaxations with a learned potential, and not DFT (85 atoms): 42 s on one shared H100.", "search for poses with the learned potential PET-MAD-S 1.6.0 and D3 (85 atoms): 995 s on 16 vCPUs (Intel Xeon).", "r²SCAN+rVV10 first steps from several poses in the DFT code, 4 runs (85 atoms): 367 to 1,163 s each on 8 vCPUs (AMD EPYC).", "r²SCAN+rVV10 relaxation, 6 runs (85 atoms): 72 to 1,463 s each on 8 vCPUs (AMD EPYC, Intel Xeon).", "r²SCAN+rVV10 single point, 4 runs (85 atoms): 341 to 772 s each on 16 vCPUs (AMD EPYC).", "rev-vdW-DF2 relaxation, 2 runs (85 atoms): 617 to 715 s each on 8 vCPUs (AMD EPYC, Intel Xeon).", "rev-vdW-DF2 single point, 2 runs (85 atoms): 79 to 99 s each on 16 vCPUs (AMD EPYC).", "vdW-DF2 relaxation, 2 runs (85 atoms): 1,470 to 1,506 s each on 8 vCPUs (AMD EPYC, Intel Xeon).", "vdW-DF2 single point, 2 runs (85 atoms): 130 to 140 s each on 16 vCPUs (AMD EPYC, Intel Xeon)."]}